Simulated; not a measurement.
{"formula": "Pd5AgBi2", "space_group": "I4/mmm", "property": "Bader charges", "method": {"name": "r²SCAN, with Bader's analysis of the density", "program": "our DFT code", "known_error": "In our tests on over 100 crystals, our DFT code's and VASP's mean charges of an element differed by 0.01 e in the median, and by about 0.3 e at most, in perchlorates, where our DFT code's match a calculation with all the electrons."}, "notes": ["A Bader charge is not an oxidation state: in a salt it's usually smaller, and in an alloy it also counts how the atoms share the space.", "Our own script averages the atoms' charges, and gives any maximum of the density on a bond between two like atoms of a non-metal or metalloid to those atoms.", "Electrons between the atoms, as in an electride, count as an atom's unless the density has a maximum there.", "The values leave out spin–orbit coupling."], "structure": {"cell": {"a": 4.993, "c": 11.601}, "sites": [["Pd", "2a", 0, 0, 0], ["Pd", "8g", 0, 0.5, 0.1206], ["Ag", "2b", 0, 0, 0.5], ["Bi", "4e", 0, 0, 0.2411]], "relaxed_in": "r²SCAN", "starting_structure": "a calculated one from the Alexandria database"}, "values": {"mean_charges_e": {"Pd": -0.24, "Ag": 0.09, "Bi": 0.55}, "mean_basin_volumes_Å3": {"Pd": 17.5, "Ag": 17.0, "Bi": 20.0}}, "ground_state": {"method": "r²SCAN", "program": "our DFT code", "energy_above_hull_meV_per_atom": 79, "magnetic_order": "none"}, "run_times": {"this_property": ["Our DFT code, r²SCAN single point with Bader charges (8 atoms, 600 k-points): 29 s on 4 vCPUs (AMD EPYC)."]}}